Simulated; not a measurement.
{"formula": "Pd6AuSn", "space_group": "P4/mmm", "property": "electric field gradients and quadrupole couplings", "method": {"name": "r²SCAN", "program": "our DFT code", "known_error": "These runs use's own PAW data, which differ from the ground state's."}, "notes": ["The gradients are for atoms at rest. Vzz is the tensor's principal value of largest size. A coupling is the size of eQVzz/h, for the isotope's tabulated quadrupole moment Q (Stone, IAEA, INDC(NDS)-0833, 2021). A site's number counts its element's sites in the structure's order.", "Spin–orbit coupling is left out, which can move the gradients at and beside Au and Sn. In our tests it moved some heavy elements' by next to nothing, and Bi's in Bi₂Se₃ by over half."], "caution": "Some of these results are doubtful; see the notes after them.", "structure": {"cell": {"a": 4.046, "c": 7.705}, "sites": [["Pd", "1a", 0, 0, 0], ["Pd", "1b", 0, 0, 0.5], ["Pd", "4i", 0, 0.5, 0.2526], ["Au", "1c", 0.5, 0.5, 0], ["Sn", "1d", 0.5, 0.5, 0.5]], "relaxed_in": "r²SCAN", "starting_structure": "a calculated one from the Alexandria database"}, "values": {"sites": {"Pd1": {"Vzz_1e21_V_per_m2": 2.64, "asymmetry": 0.0, "isotope": "105Pd", "quadrupole_coupling_size_MHz": 42.1, "highest_NQR_line_MHz": 12.6}, "Pd2": {"Vzz_1e21_V_per_m2": -5.09, "asymmetry": 0.0, "isotope": "105Pd", "quadrupole_coupling_size_MHz": 81.2, "highest_NQR_line_MHz": 24.4}, "Pd3": {"Vzz_1e21_V_per_m2": -3.32, "asymmetry": 0.73, "isotope": "105Pd", "quadrupole_coupling_size_MHz": 53.0, "highest_NQR_line_MHz": 14.7}, "Au": {"Vzz_1e21_V_per_m2": 2.4, "asymmetry": 0.0, "Vzz_axis": "along c", "isotope": "197Au", "quadrupole_coupling_size_MHz": 31.7, "highest_NQR_line_MHz": 15.8}, "Sn": {"Vzz_1e21_V_per_m2": -3.42, "asymmetry": 0.0}}}, "ground_state": {"method": "r²SCAN", "program": "our DFT code", "energy_above_hull_meV_per_atom": 18, "magnetic_order": "none"}, "notes_on_the_results": {"notes": ["By Löwdin's projections in our DFT code, Au's d orbitals hold 9.69 electrons, and dxy + dx²−y² − (dxz + dyz)/2 − dz² is 0.00, with z along the axis of Vzz. These counts move charge from anions to cations, so they compare only between sites with like neighbours, and to about 0.03 electron. A positive imbalance makes Vzz more positive, but uneven p orbitals, which aren't counted, often outweigh it.", "The gradient at Pd1, Pd2 and Pd3 is what is left of large parts that cancel. In our repeats of gradients over 0.3 × 10²¹ V/m² that passed our other checks, our DFT code's and VASP's sizes differed by over a quarter at 3 of 36 sites of Pd.", "The gradient at Au is less sure than the known error says. Those of linear gold(I) were 11 to 38% too small, and those of square-planar gold(III) up to 1.9 mm/s off, most of all where the measured one is near zero.", "At Pd1, Pd2, Pd3 and Sn, a coarser mesh of k-points may change the gradient by up to a quarter, or by 0.04 × 10²¹ V/m² where it is small.", "The remaining notes are on the crystal's structure and ground state.", "Another structure of this formula, one built by analogy with a form of Pd₆AuCd, in space group C2/m, lies 18 meV per atom below the crystal."]}, "run_times": {"this_property": ["Our DFT code, r²SCAN single point with electric field gradients (8 atoms, 3,150 k-points): 28 s on 4 vCPUs (AMD EPYC).", "Our DFT code, r²SCAN single point with electric field gradients on a coarser k-mesh as a check (8 atoms, 1,452 k-points): 51 s on 4 vCPUs (Intel Xeon).", "Our DFT code, r²SCAN single point (8 atoms, 720 k-points): 23 s on 4 vCPUs (AMD EPYC).", "Together these used 6.8 vCPU-minutes."]}}